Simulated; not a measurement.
{"material": "amorphous Sn₆₂In₃₈ oxide", "family": "amorphous oxide semiconductors", "design": {"base": "Sn", "second": "In", "second_percent": 38, "third": null, "third_percent": 0, "fourth": null, "fourth_percent": 0}, "nominal_atomic_percent": {"In": 13.52, "O": 64.41, "Sn": 22.06}, "method": "One cell of this glass, which learned potentials quenched from the melt and DFT then relaxed. One cell's values scatter about the glass's. Springs kept the hot anions from pairing. So fast a quench leaves more disorder than a real glass has, and the composition may really crystallise or unmix. VASP then calculated the cells in r²SCAN+rVV10 at one k-point, without spin. A cell counts as relaxed if no force is over 0.15 eV/Å. A learned potential proposes how the ions follow a strain or a field, and directions in which it slides are pinned. That can leave one cell's modulus a fifth too high. The moduli are Voigt's averages, an upper bound. Neighbours are counted within 1.32 times the cation's usual distance to its three nearest anions, and their means are over the cations. The mean bond length averages each kind of bond's median. The formation energy is from the elements' crystals and molecules, whose runs had their own cutoff and k-meshes, with no correction. The electrons' responses are plain r²SCAN's. ε∞ is from our DFT code, by perturbation theory on a 3×3×3 mesh, with the cells as VASP had relaxed them. The ions' part of κ is VASP's, with Born charges from a finite field at one k-point. The spectrum is VASP's, of independent electrons on a 3×3×3 mesh, with the empty bands raised by HSE06's shift. Tauc's line is fitted where α is 30,000 to 200,000 per cm, and no gap is given where it ends well below the cells' lowest transitions. The index is at 633 nm, from our DFT code's ε∞, with that spectrum's dispersion.", "check_against_measurements": {"summary": "Against measurements on dense films and bulk glasses of oxides and oxynitrides, this method's mean error, and its root-mean-square error in a change, were: density 1% low and 5% (45 cases); Young's modulus 18% low and 21% (29 cases); index 1% high and 3% (34 cases); dielectric constant κ 3% low and 37% (76 cases); Tauc gap 13% low and 23% (31 cases, and 1 with no value). Over amorphous materials of all sorts, they were 1% high and 2% for 50 bond lengths, and 1% high and 13% for 53 coordination numbers. No formation energy or thermal conductivity was compared. Those cases had ε∞ from VASP's finite field at one k-point, so the index and κ with our DFT code's ε∞ haven't been compared with measurements.", "properties": {"density": {"bar": "met", "least_change_taken_as_resolved": "12%"}, "Young's modulus": {"bar": "missed, with an error in a change of 21% (23% among films), against a bar of 11% and 64% for predicting no change", "least_change_taken_as_resolved": "26%"}, "refractive index": {"bar": "missed, with an error in a change of 4.1% among films, against a bar of 3.5% and 19% for predicting no change", "least_change_taken_as_resolved": "7%"}, "dielectric constant κ": {"bar": "missed, with an error in a change of 37% (45% among films), against a bar of 15% and 90% for predicting no change", "least_change_taken_as_resolved": "57%"}, "mean bond length": {"bar": "missed, with an error in a change of 2.7% among films, against a bar of 2% and 22% for predicting no change", "least_change_taken_as_resolved": "4%"}, "mean coordination number": {"bar": "missed, with an error in a change of 13% (15% among films), against a bar of 10% and 69% for predicting no change", "least_change_taken_as_resolved": "17%"}}}, "atoms_in_the_cell": {"In": 14, "O": 65, "Sn": 22}, "density_g_per_cm3": 6.736, "youngs_modulus_gpa": 123.268, "mean_coordination": 5.722, "mean_bond_length_angstrom": 2.102, "formation_energy_ev_per_atom": -1.763, "static_dielectric_constant": 16.26, "refractive_index": 2.169, "bulk_modulus_gpa": 111.15, "shear_modulus_gpa": 46.864, "electronic_dielectric_constant": 4.427, "hse06_gap_between_levels_at_gamma_ev": 2.011, "failures": [], "structure_from_the_learned_potential": {"cubic_cell_side_angstrom": 10.93, "positions_angstrom": {"In": [[7.953, 10.708, 10.76], [7.733, 8.399, 8.519], [6.882, 7.956, 5.293], [7.574, 5.199, 7.463], [0.471, 0.57, 0.2], [0.197, 6.212, 3.753], [7.7, 0.144, 5.862], [1.698, 8.972, 8.939], [3.262, 0.214, 1.909], [8.285, 7.156, 1.731], [1.229, 0.78, 4.673], [2.896, 5.959, 9.908], [9.763, 9.591, 3.054], [6.262, 2.226, 8.028]], "O": [[1.746, 6.967, 5.153], [4.513, 4.53, 9.864], [1.572, 10.002, 1.146], [1.356, 2.404, 0.108], [6.061, 9.832, 4.611], [8.598, 3.764, 5.947], [8.951, 6.648, 8.209], [2.574, 7.839, 10.631], [10.309, 1.977, 4.366], [3.675, 0.942, 10.908], [9.145, 5.577, 2.998], [5.038, 6.645, 5.869], [7.53, 2.816, 3.525], [5.988, 4.875, 3.778], [10.007, 4.23, 10.171], [3.812, 9.5, 8.698], [5.792, 0.875, 6.438], [10.92, 5.242, 5.785], [6.233, 0.986, 9.703], [6.195, 8.9, 7.13], [10.626, 10.896, 6.429], [5.301, 6.484, 0.861], [7.344, 3.863, 9.213], [4.304, 8.156, 3.219], [3.209, 10.444, 3.924], [10.025, 8.23, 1.617], [0.136, 6.073, 0.695], [1.991, 1.631, 2.841], [0.812, 10.899, 9.153], [7.778, 6.183, 5.643], [5.961, 3.95, 6.833], [9.72, 3.12, 1.552], [2.913, 4.597, 6.8], [8.318, 1.419, 7.392], [5.349, 0.716, 2.703], [0.739, 9.69, 4.363], [6.545, 9.235, 10.056], [9.454, 1.41, 10.112], [0.618, 8.066, 7.311], [2.393, 4.593, 0.401], [2.717, 0.763, 6.288], [7.714, 9.496, 1.657], [4.639, 9.69, 1.051], [3.613, 2.353, 8.627], [3.503, 5.329, 3.756], [7.629, 1.516, 1.171], [10.917, 8.144, 10.009], [8.116, 6.352, 10.786], [10.103, 0.303, 1.798], [8.474, 0.058, 3.95], [8.472, 9.13, 6.342], [0.343, 2.445, 7.551], [1.545, 2.916, 5.25], [8.984, 9.994, 9.056], [4.165, 3.129, 1.733], [1.601, 7.483, 2.703], [9.812, 7.874, 4.388], [0.939, 5.574, 8.793], [6.855, 3.967, 0.872], [6.129, 6.588, 8.65], [1.005, 4.378, 2.856], [3.557, 8.978, 6.021], [4.136, 2.898, 4.75], [2.954, 7.011, 8.073], [6.737, 7.536, 3.131]], "Sn": [[5.935, 9.584, 2.58], [4.904, 10.412, 10.089], [10.032, 0.657, 8.235], [4.378, 10.765, 5.57], [2.422, 2.591, 7.093], [7.922, 4.72, 4.289], [2.567, 8.497, 4.201], [10.151, 6.254, 9.775], [2.727, 3.426, 3.384], [1.442, 6.137, 6.935], [0.47, 4.09, 0.887], [8.482, 3.086, 10.816], [4.609, 4.699, 5.533], [10.52, 3.285, 5.866], [3.363, 2.917, 10.616], [6.039, 2.515, 2.151], [6.263, 5.426, 10.39], [4.594, 7.864, 7.479], [4.963, 6.337, 2.762], [9.071, 1.67, 2.82], [0.973, 8.033, 0.897], [10.445, 8.948, 5.962]]}}, "structure_relaxed_by_dft": {"cubic_cell_side_angstrom": 10.904, "positions_angstrom": {"In": [[7.938, 10.684, 10.749], [7.722, 8.377, 8.499], [6.868, 7.936, 5.25], [7.561, 5.179, 7.444], [0.472, 0.587, 0.211], [0.213, 6.175, 3.765], [7.677, 0.155, 5.861], [1.707, 8.975, 8.911], [3.253, 0.211, 1.905], [8.32, 7.111, 1.733], [1.215, 0.773, 4.66], [3.008, 5.996, 9.97], [9.729, 9.58, 3.056], [6.214, 2.234, 8.024]], "O": [[1.77, 6.926, 5.154], [4.53, 4.468, 9.806], [1.559, 9.989, 1.158], [1.348, 2.419, 0.072], [6.044, 9.802, 4.593], [8.576, 3.756, 5.952], [8.936, 6.629, 8.173], [2.584, 7.877, 10.618], [10.279, 1.988, 4.355], [3.666, 0.94, 10.878], [9.14, 5.536, 3.0], [5.028, 6.627, 5.834], [7.499, 2.795, 3.552], [5.971, 4.849, 3.719], [9.974, 4.223, 10.134], [3.818, 9.498, 8.65], [5.767, 0.874, 6.443], [10.903, 5.228, 5.804], [6.225, 0.99, 9.695], [6.19, 8.88, 7.103], [10.619, 10.873, 6.418], [5.091, 6.394, 0.781], [7.321, 3.85, 9.198], [4.292, 8.13, 3.207], [3.204, 10.421, 3.92], [9.999, 8.256, 1.586], [0.101, 6.074, 0.712], [1.962, 1.62, 2.82], [0.821, 10.892, 9.135], [7.752, 6.168, 5.62], [5.95, 3.94, 6.799], [9.703, 3.118, 1.548], [2.916, 4.574, 6.783], [8.298, 1.43, 7.386], [5.333, 0.722, 2.689], [0.738, 9.653, 4.354], [6.535, 9.205, 10.037], [9.432, 1.413, 10.098], [0.638, 8.047, 7.291], [2.395, 4.599, 0.406], [2.697, 0.75, 6.285], [7.705, 9.499, 1.671], [4.625, 9.652, 1.041], [3.617, 2.321, 8.6], [3.484, 5.312, 3.735], [7.591, 1.531, 1.176], [10.904, 8.123, 9.966], [8.077, 6.355, 10.753], [10.08, 0.312, 1.803], [8.446, 0.068, 3.952], [8.456, 9.111, 6.321], [0.337, 2.446, 7.556], [1.543, 2.911, 5.239], [8.968, 9.975, 9.036], [4.144, 3.125, 1.719], [1.592, 7.458, 2.697], [9.786, 7.84, 4.372], [0.963, 5.555, 8.802], [6.847, 3.994, 0.902], [6.1, 6.571, 8.624], [0.993, 4.36, 2.848], [3.542, 8.942, 6.015], [4.145, 2.871, 4.707], [2.978, 6.97, 8.087], [6.711, 7.482, 3.061]], "Sn": [[5.919, 9.576, 2.565], [4.896, 10.388, 10.063], [10.009, 0.666, 8.224], [4.357, 10.731, 5.575], [2.408, 2.576, 7.085], [7.896, 4.697, 4.282], [2.56, 8.467, 4.191], [10.146, 6.238, 9.731], [2.711, 3.409, 3.367], [1.464, 6.114, 6.948], [0.47, 4.096, 0.874], [8.456, 3.082, 10.799], [4.592, 4.679, 5.506], [10.495, 3.277, 5.866], [3.352, 2.911, 10.58], [6.012, 2.537, 2.176], [6.25, 5.408, 10.361], [4.599, 7.831, 7.457], [4.933, 6.317, 2.723], [9.043, 1.674, 2.814], [0.969, 8.029, 0.893], [10.423, 8.921, 5.949]]}}, "run_times": ["melt and quench on the learned potential PET-MAD-S 1.6, 3 runs (101 to 104 atoms): 3,300 to 8,078 s each on 16 vCPUs (AMD EPYC).", "melt and quench on the learned potential PET-MAD-S 1.6, 3 runs (101 to 104 atoms): 8,531 to 8,857 s each on 4 vCPUs (AMD EPYC).", "r²SCAN response to a field in our DFT code, 4 runs (101 to 104 atoms): 28 to 32 s each on one H100."]}